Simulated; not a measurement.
{"formula": "U3O8(OH)2", "space_group": "P-1", "property": "refractive index and optical absorption", "method": {"name": "r²SCAN with spin–orbit coupling, by independent particles, with the shift that would give HSE06's gap without the coupling, and without excitons, local fields or phonons", "program": "dft", "known_error": "In our tests it missed 15 measured gaps of compounds of Tl, Pb or Bi by 0.4 eV on average, mostly too low, and eight refractive indices were 4% too high."}, "notes": ["Each transition is smeared by 0.1 eV, which limits how well an onset is placed.", "The onsets share the error of HSE06's gap.", "The remaining notes are on the crystal's structure and ground state.", "Where empty 5f levels set the gap, that in r²SCAN can be far narrower than a hybrid functional's, and we haven't tested it against measurement.", "With spin–orbit coupling a gap in r²SCAN is usually too narrow, so it needn't be nearer the real one than the gap without."], "caution": "Some of these results are doubtful; see the notes after them.", "structure": {"cell": {"a": 5.53, "b": 5.856, "c": 7.463, "alpha": 74.6, "beta": 72.29, "gamma": 73.58}, "sites": [["U", "1a", 0, 0, 0], ["U", "2i", 0.4487, 0.5616, 0.249], ["O", "2i", 0.0994, 0.9324, 0.2277], ["O", "2i", 0.2124, 0.3776, 0.3385], ["O", "2i", 0.3033, 0.6879, 0.9585], ["O", "2i", 0.3048, 0.6795, 0.5474], ["O", "2i", 0.3084, 0.2427, 0.851], ["H", "2i", 0.116, 0.7024, 0.5918]], "relaxed_in": "r²SCAN", "starting_structure": "a calculated one from the Materials Project"}, "values": {"refractive_index_at_long_wavelengths": 1.95, "electronic_permittivity": 3.81, "refractive_index_at_589_nm": 2.01, "refractive_index_at_589_nm_by_polarisation": {"at 24° from b": 1.96, "at 48° from a": 2.0, "at 40° from c": 2.05}, "birefringence_at_long_wavelengths": 0.087, "birefringence_at_589_nm": 0.091, "abbe_number": 23, "onset_of_direct_absorption_at_1_per_μm_eV": 3.79, "onset_above_band_gap_eV": 0.12, "onset_of_direct_absorption_at_10_per_μm_eV": 4.18, "direct_absorption_at_589_nm_per_μm": 0, "efficiency_of_an_ideal_solar_cell_0.5_μm_thick_by_direct_absorption_percent": 0.3}, "ground_state": {"method": "r²SCAN", "program": "dft", "energy_above_hull_meV_per_atom": 0, "magnetic_order": "none"}, "notes_on_the_results": {"notes": ["Every transition is moved up by 1.71 eV, which without the coupling would make the least direct gap 4.07 eV, as in HSE06. The coupling narrows r²SCAN's least direct gap by 0.34 eV, to 2.02 eV, which the shift makes 3.74 eV. It narrows r²SCAN's band gap by 0.36 eV, and the same change turns the 4.03 eV in HSE06 into 3.67 eV.", "Some polarisation reaches 1 per μm at 3.76 eV, and at 3.96 eV all of them do, a spread of 0.21 eV. The first polarisation lies at 33° from c and the last at 40° from a, 90° apart.", "Up to 11 eV, the mean ε₂, smoothed, has peaks of 2.6 at 6.2 eV and 3.3 at 9.1 eV.", "Without the coupling, by the same functional and shift, absorption would reach 1 per μm at 4.22 eV, which is 0.19 eV above its band gap of 4.03 eV; the spread between polarisations would be 0.16 eV; the index at 589 nm would be 2.01; the Abbe number would be 24.7; a film's efficiency would be 0.0%.", "With an empty 5f shell, the real absorption can begin far under HSE06's gap. UO₃'s begins about 1 eV under it (Wei et al., Chem. Sci. 16, 6744, 2025), and uranyl salts absorb from 2.5 eV (Skrodzki et al., Sci. Rep. 8, 11629, 2018), though our HSE06 gives UO₂F₂ a gap of 5.0 eV. r²SCAN misplaces the f levels of uranium, so the transitions from or to them are unreliable.", "A uranyl group also absorbs light from about 2.5 eV (Skrodzki et al., 2018, Sci. Rep. 8, 11629), by an excitation within the group, which a band gap leaves out.", "The remaining notes are on the crystal's structure and ground state.", "Only estimates put some other structures of this formula higher, so one may still be lower. They rest on stored DFT results in the DFT code's r²SCAN+rVV10, shifted by a fit to the scale of the DFT code's r²SCAN. Only the shift depends on structures that a learned potential relaxed."]}, "run_times": {"this_property": ["r²SCAN single point (15 atoms, 48 k-points): 19 s on 4 vCPUs (AMD EPYC).", "HSE06 single point with band energies (15 atoms, 48 k-points, bands at 4 k-points): 2.0 min on 16 vCPUs (AMD EPYC).", "r²SCAN+SOC single point with band energies (15 atoms, 48 k-points, with a search for the band edges over many further k-points): 4.7 min on 16 vCPUs (AMD EPYC).", "r²SCAN+SOC single point with independent-particle optics (15 atoms, 120 k-points, 960-point k-mesh for the optics, 166 empty bands): 25 min on 32 vCPUs (AMD EPYC).", "r²SCAN single point with independent-particle optics (15 atoms, 120 k-points, 960-point k-mesh for the optics, 83 empty bands): 2.7 min on 16 vCPUs (AMD EPYC).", "r²SCAN single point with independent-particle optics (15 atoms, 80 k-points, 83 empty bands): 7.2 min on 4 vCPUs (AMD EPYC).", "Together these used 16 vCPU-hours."]}}